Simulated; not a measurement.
{"formula": "MgSn2O5", "space_group": "Cmcm", "property": "point defect", "of": {"defect": "Al on Sn's site"}, "method": {"name": "r²SCAN supercell at one k-point, searched from several starting structures in PBEsol, relaxed in VASP, given its energies by single points in our DFT code, corrected for its size, and set against HSE06's band edges", "program": "VASP 6.6.1 for the supercells' structures, with our DFT code for their energies, our DFT code for the band edges and the permittivity, and pydefect 0.10.1 for the correction", "known_error": "Twenty-four acceptors' levels were 0.26 eV from measured ones on average, and mostly too deep; formation energies were 0.5 eV off for Schottky and Frenkel pairs, nearly all in halides, and a like calculation of neutral oxygen vacancies was 0.8 eV off. All those tests but the oxygen vacancies' had VASP's energies for the supercells, and not our DFT code's. The cells weren't relaxed again in our DFT code, which would usually change the energies only slightly. A capture's relaxation and emission peak are more sensitive to that."}, "notes": ["Charges from +1 to −1 were calculated, in a supercell of 80 atoms whose images lie 10.2 Å apart. There, at one mean-value k-point, away from Γ, VASP relaxed eleven defect structures with PBEsol, and then, with r²SCAN, the best at each charge that the defect held. A relaxation stops, often at its first step in the second functional, once it is predicted to gain under 4 meV more in the first or 8 meV in the second, and that gain is counted. One that runs out of steps may have up to 50 meV left. The size correction (after Kumagai and Oba) uses a static permittivity of 8.1 to 10.8 by axis.", "The remaining notes are on the crystal's structure and ground state.", "The gap in r²SCAN is typically 20 to 30% too narrow, by our tests."], "caution": "Some of these results are doubtful; see the notes after them.", "values": {"host_band_gap_eV": 3.6, "stable_charges": null, "transition_levels": [{"charges": "+1/0", "above_valence_band_eV": null, "below_conduction_band_eV": null}, {"charges": "0/-1", "above_valence_band_eV": null, "below_conduction_band_eV": null}], "formation_energy_with_fermi_level_at_valence_band_top_eV": {"+1": null, "0": 2.19, "-1": 3.63}, "formation_energy_with_fermi_level_in_mid_gap_eV": 1.83, "growth_for_these_energies": {"favours_the_defect": "most", "chemical_potentials_from_elements_at_0_K_eV": {"Al": -6.75, "Sn": -3.41}, "in_equilibrium_with": ["the phases into which the crystal would decompose, in its place", "O₂ gas at 1000 K and 1 bar", "solid SnO₂ from the Materials Project", "solid Mg₂SnO₄ from Alexandria", "solid MgAl₂O₄ from the Materials Project"]}, "unpaired_electrons": {"+1": null, "0": 1, "-1": 0}, "capture_of_a_carrier": {"charge_before": 0, "captures": "electron", "zero_phonon_line_eV": 2.16, "relaxation_energy_eV": 1.49, "mean_phonon_energy_meV": 63, "huang_rhys_factor": 23.7, "classical_barrier_to_nonradiative_capture_eV": 0.07, "emission_peak_if_radiative_eV": null, "emission_width_at_300_K_eV": null}}, "structure": {"cell": {"a": 3.941, "b": 10.319, "c": 10.214}, "sites": [["Mg", "4c", 0, 0.1877, 0.25], ["Sn", "8f", 0, 0.1356, 0.5666], ["O", "4c", 0, 0.7745, 0.25], ["O", "8f", 0, 0.0516, 0.1151], ["O", "8f", 0, 0.3059, 0.0642]], "relaxed_in": "r²SCAN", "starting_structure": "a calculated one from the Materials Project"}, "ground_state": {"method": "r²SCAN", "program": "our DFT code", "energy_above_hull_meV_per_atom": 57, "magnetic_order": "none"}, "notes_on_the_results": {"notes": ["Aligned by the mean electrostatic potential, HSE06's valence-band top lies 0.76 eV below r²SCAN's, and its conduction-band bottom 0.21 eV above r²SCAN's, whose gap is 2.62 eV with the supercell's settings. These values leave out spin–orbit coupling, which hardly changes the ground state's gap. Unless it is said below, a deep level stays put while those edges move, so its depth changes by that edge's shift.", "The formation energies and levels are from single points in our DFT code with r²SCAN, at the same k-point, on the structures that VASP relaxed: the perfect cell's and the defect's at charges of +1, 0 and −1. The elements' energies are our DFT code's too, as the chemical potentials are. The structures, the spins, the orbitals that decide which states count and the relaxation that follows a capture are VASP's. So are r²SCAN's own gap and band edges above, and the energy by which the perfect crystal traps a carrier, which therefore compares only roughly with the energies here.", "At a charge of −1, it has 6 O at 1.85 to 2.17 Å, where Sn had 6 O at 1.99 to 2.21 Å. At a charge of 0, with one unpaired electron and 85% of the atoms' spin on two O, it has 6 O at 1.87 to 2.04 Å, where Sn had 6 O at 1.99 to 2.21 Å. At a charge of +1, it has 6 O at 1.84 to 2.06 Å, where Sn had 6 O at 1.99 to 2.21 Å, and lies 0.4 Å off the site.", "These energies put the crystal 57 meV per atom above its competing phases of other formulas, so it is taken as level with them, which narrows the chemical potentials' range or fixes them.", "At a charge of 0 the defect can capture an electron from the conduction-band bottom, which frees 2.16 eV. The atoms then move, by 2.2 amu^½ Å in mass-weighted distance, and give 1.49 eV to phonons, so the emission peaks at 0.66 eV. Of that relaxation, 0.34 eV is the correction for the cell's size, mostly for the ions' polarisation beyond it. The motion and its forces are only those within the cell. By the forces that set off that motion, the phonons' mean energy is 63 meV, and so the Huang–Rhys factor is 24. That makes the band 0.72 eV wide at half its height in the cold, and 0.79 eV at 300 K. The two states' parabolas cross 0.07 eV up, which is the classical barrier to capture without light. Any error in HSE06's gap passes into these energies. Stiff modes rule the phonons' mean energy, so the Huang–Rhys factor is a lower bound. By these energies so much of what the capture frees goes to phonons that it would hardly give light, so its peak and width are only for information. In our tests in GaN, this method's emission peaks were 0.15 to 0.9 eV too low.", "O₂ is taken as no richer than at 1000 K and 1 bar, and all else is at 0 K. No growth is in equilibrium with so unstable a crystal. Its own atoms' chemical potentials are on average 0.06 eV higher than those that are used, and one element's may be many times that, which would shift the formation energies, but not the levels.", "By this method, the last hole at a charge of +1 is bound hardly more deeply, if at all, than one that traps itself in the perfect crystal, which gains 0.78 eV with its self-interaction avoided. So it may belong or pass to the host, and that charge may not be stable. This Al has no valence electron left to give once the defect's charge is −1, so at +1 the further holes are on the host's atoms. Only the nearest neighbours are listed, so longer bonds may be left out. HSE06 often makes so wide a gap too narrow, by a few tenths of an eV or, in the widest, by over 2 eV, so levels may lie further from one edge or both than is given, and one just inside the true gap may be missed. The edges' error also passes into the formation energies of charged states, and of those with a shallow or localised carrier.", "With two or more holes, this defect may have a lower structure than the search found, since two O atoms can then bond, and not every pair was tried. So the values that this is likeliest to change aren't given, and the others are for the structures that were found."]}, "run_times": {"this_property": ["Our DFT code, r²SCAN single point, 5 runs: from 13 s (16 atoms, 48 k-points) to 48 s (80 atoms, 1 k-point) on 4 vCPUs (Intel Xeon), summing to 2.8 min.", "Our DFT code, HSE06 single point with band energies (16 atoms, 81 k-points, bands at 3 k-points): 86 s on 16 vCPUs (AMD EPYC).", "Our DFT code, r²SCAN single point with band energies (16 atoms, 96 k-points, bands at 4 k-points): 8 s on 4 vCPUs (Intel Xeon 6975P-C).", "Our DFT code, r²SCAN DFPT Γ-point phonons, permittivity and Born charges with their ground state (16 atoms, 80 k-points, further k-points of its own for the field's response): 88 s on 4 vCPUs (Intel Xeon 6975P-C).", "pydefect, finite-size charge corrections, 12 runs: 2 to 4 s each on 4 vCPUs (AMD EPYC), summing to 32 s.", "Its runs, timed or not, include those on the perfect crystal, and any on an element, but not those behind its hull of competing phases."]}}